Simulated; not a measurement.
{"material": "amorphous Sb₄₂Ge₁₈S₂₃Te₁₇", "family": "infrared chalcogenide glasses", "design": {"base": "Sb", "second": "Ge", "second_percent": 18, "third": "S", "third_percent": 23, "fourth": "Te", "fourth_percent": 17}, "nominal_atomic_percent": {"Ge": 18.0, "S": 23.0, "Sb": 42.0, "Te": 17.0}, "method": "A learned potential (a NEP) cooled 6 melts of about 100 atoms (starting temperature 1200 K) at 0.7 K/ps, under 0.3 GPa, and another, PET-MAD, annealed them. r²SCAN+rVV10 then relaxed each glass's atoms and volume at 0 K. The melts were cooled under a load, which was chosen to bring six trial glasses near their measured densities. So fast a quench leaves more disorder than a real glass has, and the composition may really crystallise or unmix. The cells were relaxed in r²SCAN+rVV10 at one k-point, without spin, first by VASP and then more tightly by our DFT code, which moved a cell's atoms by up to 0.63 Å. The density, the neighbours, the spectrum and HSE06's levels are our DFT code's, of the cells as it left them. The moduli, the formation energy and any dielectric constant are VASP's, of the cells as VASP had left them. A cell counts as relaxed if no force is over 0.15 eV/Å. A learned potential proposes how the ions follow a strain or a field, and directions in which it slides are pinned. That can leave one cell's modulus a fifth too high. The moduli are Voigt's averages, an upper bound. Neighbours are counted within 0.4 Å of the sum of their covalent radii but not across four-membered rings, and their means are over the atoms. The mean bond length averages each kind of bond's median. The formation energy is from the elements' crystals and molecules, whose runs had their own cutoff and k-meshes, with no correction. The electrons' responses are plain r²SCAN's. The spectrum is our DFT code's, of independent electrons on a 2×2×2 mesh, with the empty bands raised by HSE06's shift. Tauc's line is fitted where α is 100,000 to 400,000 per cm. The index is at 1550 nm, from that spectrum alone. The index leaves out the defects' absorption, below the Tauc gap or under 0.25 eV in r²SCAN. A nearly gapless cell's index can be a fifth from the others'. In plain r²SCAN the mean gap of the cells is 0.45 eV at Γ, but 0.17 eV on the spectrum's mesh, so a gap at Γ can overstate a cell's band gap.", "check_against_measurements": {"summary": "Against measurements on chalcogenide films and glasses, this method's mean error, and its root-mean-square error in a change, were: density 3% low and 4% (32 cases, and 1 with no value); Young's modulus 14% low and 20% (32 cases); index 7% high and 11% (18 cases); dielectric constant κ 4% high and 24% (8 cases, and 2 with no value); Tauc gap 22% low and 29% (27 cases). Over amorphous materials of all sorts, they were 1% high and 2% for 50 bond lengths, and 1% high and 13% for 53 coordination numbers. Between like materials the Tauc gap did no better than predicting no change. There were too few cases to judge dielectric constant κ. No formation energy or thermal conductivity was compared. The check didn't have our DFT code's relaxation, spectra and levels, so the errors with those are untested.", "properties": {"density": {"bar": "met", "least_change_taken_as_resolved": "10%"}, "Young's modulus": {"bar": "missed, with an error in a change of 20%, against a bar of 13% and 44% for predicting no change", "least_change_taken_as_resolved": "22%"}, "refractive index": {"bar": "missed, with an error in a change of 11%, against a bar of 3.5% and 22% for predicting no change", "least_change_taken_as_resolved": "13%"}, "mean bond length": {"bar": "missed, with an error in a change of 2.7% among films, against a bar of 2% and 22% for predicting no change", "least_change_taken_as_resolved": "4%"}, "mean coordination number": {"bar": "missed, with an error in a change of 13% (15% among films), against a bar of 10% and 69% for predicting no change", "least_change_taken_as_resolved": "17%"}}, "failed": {"Tauc gap, between like materials": "an error in a change of 29%, against a bar of 9% and 24% for predicting no change"}}, "density_g_per_cm3": {"mean": 5.213, "standard_error": 0.016, "cells": 6}, "youngs_modulus_gpa": null, "refractive_index": {"mean": 4.639, "standard_error": 0.113, "cells": 6}, "tauc_gap_ev": {"mean": 0.43, "standard_error": 0.054, "cells": 6}, "mean_coordination": {"mean": 2.867, "standard_error": 0.013, "cells": 6}, "mean_bond_length_angstrom": {"mean": 2.669, "standard_error": 0.005, "cells": 6}, "formation_energy_ev_per_atom": {"mean": -0.021, "standard_error": 0.004, "cells": 6}, "reuss_lower_bound_on_youngs_modulus_gpa": null, "neighbours": {"Ge": {"Ge": {"number": 0.389, "median_distance_angstrom": 2.522}, "S": {"number": 1.407, "median_distance_angstrom": 2.286}, "Sb": {"number": 1.194, "median_distance_angstrom": 2.701}, "Te": {"number": 0.731, "median_distance_angstrom": 2.688}}, "S": {"Ge": {"number": 1.101, "median_distance_angstrom": 2.286}, "Sb": {"number": 1.029, "median_distance_angstrom": 2.503}}, "Sb": {"Ge": {"number": 0.512, "median_distance_angstrom": 2.701}, "S": {"number": 0.563, "median_distance_angstrom": 2.503}, "Sb": {"number": 1.5, "median_distance_angstrom": 2.915}, "Te": {"number": 0.587, "median_distance_angstrom": 2.89}}, "Te": {"Ge": {"number": 0.775, "median_distance_angstrom": 2.688}, "Sb": {"number": 1.451, "median_distance_angstrom": 2.89}}}, "spectrum": {"note": "Near and below the gap it includes the defect states that so fast a quench leaves. There one cell's transition can dominate, and so coarse a mesh can exaggerate it. Points that those lowest transitions dominate are left out.", "photon_energy_ev": [0.9, 1.4, 1.9, 2.4, 2.9, 3.4], "epsilon_2": [8.424, 12.558, 15.008, 16.292, 16.254, 15.422]}, "each_cells_hse06_gap_between_levels_at_gamma_ev": [0.643, 0.456, 0.84, 0.52, 0.569, 0.69], "hse06_shift_of_the_spectrum_ev": 0.24, "each_cells_refractive_index": [4.86, 4.32, 4.326, 4.567, 4.966, 4.779], "notes_on_the_results": {"why_null": "Values of youngs_modulus_gpa and reuss_lower_bound_on_youngs_modulus_gpa that aren't known to be sound are left out.", "remarks": ["Cell 1 gave no response to a field. As VASP had left it, its ε∞ was very uneven or far too large, as a level in the gap can make it, and is left out.", "Cell 2 gave no response to a field. As VASP had left it, its gap in r²SCAN is under 0.25 eV, which is too narrow for a finite field.", "Cell 3 gave no response to a field. As VASP had left it, its Born charges missed their sum rule by over 0.1 e an atom, as a stalled run's can, and it is left out.", "Cell 4 gave no response to a field. As VASP had left it, its gap in r²SCAN is under 0.25 eV, which is too narrow for a finite field.", "HSE06's highest filled and lowest empty levels at Γ may be a defect's.", "HSE06's shift is how much further apart it puts the six levels on each side of the gap, on average, than r²SCAN does.", "Tauc's line is fitted to the cells' mean r²SCAN spectrum of independent electrons, raised by HSE06's shift, where α is 100,000 to 400,000 cm⁻¹.", "The cells that have a spectrum have a mean density of 5.213 g/cm³.", "These cells' mean spectrum absorbs at the index's wavelength (α is about 70,000 cm⁻¹), so that figure is the real part."]}, "run_times": ["melt and quench on a learned NEP in LAMMPS, and an anneal on PET-MAD-S 1.6, 6 runs (100 atoms): 1,025 to 1,444 s each on 4 vCPUs (AMD EPYC).", "r²SCAN+rVV10 relaxation in our DFT code, 6 runs (100 atoms): 57 to 251 s each on 8 vCPUs (AMD EPYC).", "r²SCAN optical spectrum and HSE06 levels in our DFT code, 6 runs (100 atoms): 91 to 200 s each on 16 vCPUs (AMD EPYC)."]}